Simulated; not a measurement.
{"formula": "Sr2AlSbS5", "space_group": "Cmc2_1", "property": "piezoelectric response", "method": {"name": "r²SCAN, from the Berry phases and stresses of strained cells, the Born charges and the vibrations at Γ, at 0 K", "program": "dft", "known_error": "In our tests of r²SCAN on three crystals like wurtzite, d₃₃ was 2 to 20% from the measured one, and a soft crystal's coefficients, or those whose electrons' and atoms' parts largely cancel, can be much further off."}, "notes": ["The values leave out spin–orbit coupling.", "The remaining notes are on the crystal's structure and ground state.", "The gap in r²SCAN is typically 20 to 30% too narrow, by our tests."], "caution": "Some of these results are doubtful; see the notes after them.", "values": {"largest_longitudinal_e_C_per_m2": null, "largest_longitudinal_d_pC_per_N": null, "largest_shear_d_pC_per_N": null, "size_of_hydrostatic_d_pC_per_N": null, "largest_longitudinal_g_mV_m_per_N": null, "largest_thickness_coupling_k2_percent": null, "largest_shear_thickness_coupling_k2_percent": null, "largest_clamped_film_e31f_C_per_m2": null, "largest_harvesting_figure_GPa": null, "e_C_per_m2": null, "d_pC_per_N": null}, "structure": {"cell": {"a": 3.947, "b": 17.549, "c": 12.576}, "sites": [["Sr", "4a", 0, 0.1116, 0], ["Sr", "4a", 0, 0.1286, 0.3516], ["Al", "4a", 0, 0.4531, 0.2649], ["Sb", "4a", 0, 0.2018, 0.6432], ["S", "4a", 0, 0.0147, 0.6783], ["S", "4a", 0, 0.2842, 0.9982], ["S", "4a", 0, 0.3272, 0.3044], ["S", "4a", 0, 0.3403, 0.6734], ["S", "4a", 0, 0.4911, 0.9226]], "relaxed_in": "r²SCAN", "starting_structure": "a calculated one from the Alexandria database"}, "ground_state": {"method": "r²SCAN", "program": "dft", "energy_above_hull_meV_per_atom": 34, "magnetic_order": "none"}, "notes_on_the_results": {"notes": ["No reliable coefficients were found. A vibration at Γ is imaginary, at 45i cm⁻¹, so in r²SCAN the crystal would distort, unless zero-point motion or heat holds it. The response to a strain is given only at a minimum. That vibration's kinetic energy is 58% Sb and 38% S. Moving the atoms along the vibration at 45i cm⁻¹ would lower the space group to Cc."]}, "run_times": {"this_property": ["r²SCAN DFPT Γ-point phonons, permittivity and Born charges with their ground state (18 atoms, 40 k-points, further k-points of its own for the field's response): 3.5 min on 16 vCPUs (Intel Xeon)."]}}